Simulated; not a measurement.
{"formula": "V2IrPd5", "space_group": "Amm2", "property": "plasma frequency and Fermi velocity", "method": {"name": "r²SCAN", "program": "The DFT code and BoltzTraP2 26.3.1", "known_error": "In our tests on 28 metals, its plasma frequencies missed the measured ones by 13% in the median and were mostly too high, most of all in the magnets Fe and FeSn, at 1.7 and 2.6 times the measured."}, "notes": ["BoltzTraP2 interpolated the bands from 1813 irreducible k-points. The sums over the Fermi surface are at 300 K, without spin–orbit coupling. The plasma frequency is Drude's, unscreened. All electrons are taken to have one mean free path λ, which isn't calculated. Correlations that make electrons heavier are left out.", "These are the figures of the magnetic order that is given, and can change much with that order.", "The remaining notes are on the crystal's structure and ground state.", "r²SCAN can give a metal moments that are too large, or that the real one lacks, and can choose the wrong order."], "caution": "The crystal's structure or ground state is in some doubt; see the notes after the results.", "values": {"plasma_frequency_eV": 3.14, "rms_fermi_velocity_1e5_m_per_s": 2.76, "resistivity_times_mean_free_path_1e-16_ohm_m2": 15.2, "lowest_plasma_frequency_eV": 2.21, "highest_plasma_frequency_eV": 3.69, "resistivity_times_mean_free_path_along_best_axis_1e-16_ohm_m2": 11.0, "resistivity_times_mean_free_path_along_worst_axis_1e-16_ohm_m2": 24.5}, "structure": {"cell": {"a": 4.413, "b": 5.417, "c": 9.592}, "sites": [["V", "2a", 0, 0, 0], ["V", "2b", 0.5, 0, 0.3473], ["Ir", "2a", 0, 0, 0.4997], ["Pd", "2b", 0.5, 0, 0.8436], ["Pd", "4d", 0, 0.2469, 0.2527], ["Pd", "4e", 0.5, 0.2479, 0.0894]], "relaxed_in": "r²SCAN", "starting_structure": "a calculated one from the Open Quantum Materials Database"}, "ground_state": {"method": "r²SCAN", "program": "dft", "energy_above_hull_meV_per_atom": 56, "magnetic_order": "antiferromagnetic", "kind_of_order_is_decided_in_this_method": false}, "notes_on_the_results": {"notes": ["The plasma frequency is 3.69 eV along b, 3.31 along c and 2.21 along a, with a root mean square of 3.14. On their own k-mesh, these sums have 0.71 states per eV and atom at the Fermi level.", "The resistivity times λ is 11.0 × 10⁻¹⁶ Ω m² along b, 15.3 along c and 24.5 along a, with a harmonic mean of 15.2.", "The remaining notes are on the crystal's structure and ground state.", "The magnetic order is undecided, since the lowest states are too close to rank with confidence.", "In its magnetic order, a distortion shifts atoms by up to 0.01 Å, which is averaged out in the structure that is given."]}, "run_times": {"this_property": ["r²SCAN single point with band energies, 17 runs (16 atoms, 432 k-points, spin-polarised): from 75 s (bands at 105 k-points) to 2.5 min (bands at 267 k-points) on 16 vCPUs (AMD EPYC), summing to 31 min.", "BoltzTraP2, band interpolation and Boltzmann transport, 4 runs (16 atoms, 30 bands): from 7 s (267 irreducible k-points) to 19 s (1,813 irreducible k-points) on 4 vCPUs (Intel Xeon), summing to 41 s.", "Together these used 8.4 vCPU-hours."]}}